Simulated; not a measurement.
{"formula": "HgCd7Te8", "space_group": "F-43m", "property": "lattice thermal conductivity", "of": {"temperature_K": 600}, "method": {"name": "the phonons' Boltzmann equation with three-phonon, four-phonon and isotope scattering, and wave-like tunnelling between branches, on forces from r²SCAN+rVV10", "program": "The DFT code, phono3py 4.13 and FourPhonon 1.3, with our own scripts for the force constants", "known_error": "In our tests near 300 K, some in PBEsol, crystals that were too anharmonic for this method or had imaginary modes came out at 0.3 to 4 times the measured value."}, "notes": ["The conductivity is the ordered model's. Scattering by disorder is left out, so the disordered alloy's may be several times lower, above all where it mixes unlike masses.", "Wavevectors q are in the reciprocal axes of the conventional cell.", "The values leave out spin–orbit coupling.", "The remaining notes are on the crystal's structure and ground state.", "Without spin–orbit coupling, a narrow gap in r²SCAN+rVV10 of a compound of Sb, Te, Hg or Tl can be too wide as well as too narrow.", "With spin–orbit coupling a gap in r²SCAN+rVV10 is usually too narrow, so it needn't be nearer the real one than the gap without."], "caution": "Some of these results are doubtful; see the notes after them.", "structure": {"cell": {"a": 13.037}, "sites": [["Hg", "4a", 0, 0, 0], ["Cd", "4b", 0.5, 0.5, 0.5], ["Cd", "24g", 0.0003, 0.25, 0.25], ["Te", "16e", 0.375, 0.375, 0.375], ["Te", "16e", 0.8747, 0.8747, 0.8747]], "relaxed_in": "r²SCAN+rVV10", "starting_structure": "an ordered model of a disordered alloy, made by putting other elements into a structure from the Materials Project or the Crystallography Open Database and relaxing it with the learned potential PET-OMat"}, "values": {"conductivity_W_per_m_K": null}, "ground_state": {"method": "r²SCAN+rVV10", "program": "dft", "energy_above_hull_meV_per_atom": 2, "magnetic_order": "none"}, "notes_on_the_results": {"notes": ["The conductivity isn't settled, since in displacements as large as thermal motion's at 600 K the cubic forces are 36.2% of the harmonic ones, and we trust force constants of the lattice at rest only up to 30%. The fitted force constants give no imaginary phonon.", "Its phonons' widths are on average 8.7% of their frequencies, where we trust this perturbation theory only up to 8%. Without four-phonon scattering, whose calculated rates are unsure once they are so high, the mean width would be 4.9%. The solution itself came to 0.79 W/(m K), as a mean over directions. That and the figures below may be far off, and count as no values. In our tests, crystals that were too anharmonic mostly came out at 0.4 to 0.9 times their measured conductivities, but CuI at 4 times. The force constants were fitted to the forces in 54 randomly displaced supercells, with Born charges found by perturbation theory with r²SCAN.", "The heat capacity is 1.19 MJ/(m³ K). In displacements as large as classical thermal motion's, the cubic forces are 36% of the harmonic ones. The strongest bonds set that figure, which says little of a loosely held atom. Over all the modes, most of which carry little heat, the phonons' widths are on average 8.7% of their frequencies, and would be 4.9% without four-phonon scattering. Four-phonon collisions make 43% of the scattering of those that carry the heat.", "Half of the heat is carried by phonons below 27 cm⁻¹, and nine tenths below 67, in a spectrum that reaches 163. Half is carried by free paths of over 12 nm, in modes that hold 1.3% of the heat capacity. Half is carried by phonons that are faster than 1.3 km/s, and half by those that live longer than 5.7 ps. These medians follow whichever modes still carry the heat, so more scattering can raise them.", "By frequency, in steps of 10 cm⁻¹ from zero, the shares of the heat are 14, 25, 13, 18, 12, 4, 4, 2 and 4%, with 4% above 90. By branch, counted from the lowest at each wavevector, the first 6 carry 21, 21, 4, 3, 2 and 1%, and the other 42 together 47%.", "These are the 8 modes with the largest shares of the heat on this mesh of 343 wavevectors, each with its number of equivalent wavevectors, its frequency, speed and lifetime, and their joint share: branch 1 at q = (1/7, 1/7, 1/7), ×8, 8 cm⁻¹, 1.2 km/s, 88 ps, 6.9%; branch 2 at q = (1/7, 1/7, 1/7), ×8, 8 cm⁻¹, 1.2 km/s, 88 ps, 6.9%; branch 1 at q = (2/7, 0, 0), ×6, 12 cm⁻¹, 1.5 km/s, 57 ps, 4.7%; branch 2 at q = (2/7, 0, 0), ×6, 12 cm⁻¹, 1.5 km/s, 57 ps, 4.7%; branch 14 at q = (3/7, 1/7, 1/7), ×24, 38 cm⁻¹, 2.6 km/s, 6.2 ps, 4.5%; branch 2 at q = (3/7, 1/7, 1/7), ×24, 17 cm⁻¹, 1.3 km/s, 23 ps, 4.4%; branch 1 at q = (3/7, 1/7, 1/7), ×24, 17 cm⁻¹, 1.2 km/s, 19 ps, 2.8%; branch 1 at q = (2/7, 2/7, 0), ×12, 11 cm⁻¹, 1.0 km/s, 43 ps, 2.7%. The modes nearest Γ also stand for the longer waves that the mesh misses, so their shares, and those of the lowest frequencies, depend on the mesh. The four-phonon rates are sampled at random, so the lifetime and share of a mode that is scattered mostly that way can be far off.", "It would be 90% higher without four-phonon scattering, the same with one isotope of each element, and 1% lower by relaxation times, which treat every collision as resisting the flow. The rise without four-phonon scattering is more than those collisions' share suggests, partly since it rests on modes with little other scattering, which are sampled coarsely. Tunnelling between modes gives 23% of it, or 0.18 W/(m K), which is left out of the shares of the heat above. Tunnelling isn't calculated again for any figure in grains, with one isotope or without four-phonon scattering. Our own correction for the longest sound waves, which phono3py's mesh samples poorly, gives 11% of the conductivity. In grains of 100 nm, whose walls scatter every phonon, it is 0.66 W/(m K), or 84% as much.", "At 600 K its phonons are strongly damped. Heat then also shifts their frequencies, which is left out, and can change the value by a third or more. This cell is nearly made up of copies of a smaller one, whose branches it folds together, so tunnelling's share isn't settled. In our test, on structures that a learned potential relaxed and with its forces, practically pure MgO, Si and AlN in cells of 16 to 64 atoms got 11 to 25% less conductivity than in their own cells, and up to 22% of it counted as tunnelling, against under 1%.", "A separate calculation of its harmonic spectrum, by frozen waves, found no imaginary mode at its own wavevectors.", "The remaining notes are on the crystal's structure and ground state.", "The ground state's band edges weren't searched for again with spin–orbit coupling, so its gap with that may be too wide."]}, "run_times": {"this_property": ["Drawing of randomly displaced supercells: 1 s on 4 vCPUs (AMD EPYC).", "r²SCAN+rVV10 single point, 58 runs: from 13 s (64 atoms, 2 k-points) to 84 s (80 atoms, 9 k-points) on 16 vCPUs, summing to 26 min.", "r²SCAN DFPT permittivity and Born charges with their ground state (16 atoms, 4×4×4 k-mesh, 4×4×4 k-mesh for the density and further k-points of its own for the field's response): 86 s on 16 vCPUs (AMD EPYC).", "phono3py and FourPhonon, phonon Boltzmann transport with three-phonon scattering and randomly sampled four-phonon processes, after a fit of force constants to given forces (16 atoms, 343 three-phonon q-points): 48 s on 16 vCPUs (AMD EPYC).", "Together these used 7.7 vCPU-hours."]}}